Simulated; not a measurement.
{"formula": "AgCuRuF6", "space_group": "P4_2nm", "property": "a calculation that gave no result", "of": {"calculation": "magnetocrystalline anisotropy", "settings": {"functional": "r2SCAN", "self-consistent": false}}, "method": {"name": "magnetocrystalline anisotropy, for the crystal as relaxed in r²SCAN", "program": "dft"}, "notes": ["The remaining notes are on the crystal's structure and ground state.", "r²SCAN can choose the wrong magnetic order, or give one to a crystal that really has none."], "caution": "The crystal's structure or ground state is in some doubt; see the notes after the results.", "structure": {"cell": {"a": 4.929, "c": 10.079}, "sites": [["Ag", "2a", 0, 0, 0], ["Cu", "2a", 0, 0, 0.3296], ["Ru", "2a", 0, 0, 0.6713], ["F", "4c", 0.1754, 0.1754, 0.518], ["F", "4c", 0.2098, 0.2098, 0.8115], ["F", "4c", 0.2239, 0.2239, 0.1788]], "relaxed_in": "r²SCAN", "starting_structure": "a calculated one from the Alexandria database"}, "ground_state": {"method": "r²SCAN", "program": "dft", "energy_above_hull_meV_per_atom": 77, "magnetic_order": "antiferromagnetic", "kind_of_order_is_decided_in_this_method": false}, "notes_on_the_results": {"notes": ["The anisotropy is not settled, since the spins' response to spin–orbit coupling could not be solved in second variation. Self-consistent runs, which don't need that response, weren't made.", "The remaining notes are on the crystal's structure and ground state.", "The magnetic order is undecided, since the lowest states are too close to rank with confidence.", "Against the structure on which the magnetic orders were first compared, the lowest one's relaxation shifts atoms by up to 0.06 Å.", "Without a U, the gap in r²SCAN of a compound with moments on an open d shell can be several times too narrow.", "The ground state leaves out spin–orbit coupling, which is strong on Ru, and can change or remove the moments, and with them the order and any gap."]}, "run_times": {"this_calculation": ["r²SCAN single point with force-theorem magnetic anisotropy, stopped by an error (36 atoms, 147 k-points, spin-polarised): 4.3 min on 16 vCPUs (AMD EPYC).", "r²SCAN single point (36 atoms, 147 k-points, spin-polarised): 90 s on 16 vCPUs (AMD EPYC).", "pymatgen, Ewald sums of magnetic dipoles: 1 s on 4 vCPUs (Intel Xeon).", "Together these used 94 vCPU-minutes."]}}